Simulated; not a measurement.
{"formula": "Y5Ag", "space_group": "C2/m", "property": "a calculation that gave no result", "of": {"calculation": "magnetocrystalline anisotropy", "settings": {"functional": "r2SCAN", "self-consistent": false}}, "method": {"name": "magnetocrystalline anisotropy, for the crystal as relaxed in r²SCAN", "program": "dft"}, "notes": ["The remaining notes are on the crystal's structure and ground state.", "r²SCAN can give a metal moments that are too large, or that the real one lacks, and can choose the wrong order."], "caution": "The crystal's structure or ground state is in some doubt; see the notes after the results.", "structure": {"cell": {"a": 12.352, "b": 3.698, "c": 8.66, "beta": 112.72}, "sites": [["Y", "2a", 0, 0, 0], ["Y", "4i", 0.3283, 0, 0.1999], ["Y", "4i", 0.3609, 0, 0.6365], ["Ag", "2c", 0, 0, 0.5]], "relaxed_in": "r²SCAN", "starting_structure": "a calculated one from the Alexandria database"}, "ground_state": {"method": "r²SCAN", "program": "dft", "energy_above_hull_meV_per_atom": 61, "magnetic_order": "ferromagnetic"}, "notes_on_the_results": {"notes": ["The anisotropy is not settled, since the spins' response to spin–orbit coupling could not be solved.", "The remaining notes are on the crystal's structure and ground state.", "Another structure of this formula, one from Alexandria in space group P4/mmm, lies 12 meV per atom below the crystal."]}, "run_times": {"this_calculation": ["r²SCAN single point with force-theorem magnetic anisotropy, stopped by an error, 2 runs (6 atoms, 225 k-points, spin-polarised): 49 s to 1.9 min each on 16 vCPUs (AMD EPYC)."]}}